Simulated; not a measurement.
{"formula": "RbNa4Cu3F12", "space_group": "Im-3", "property": "relaxed structure and formation energy", "method": {"name": "r²SCAN", "program": "dft", "known_error": "On oxides and halides in our tests, it missed measured formation enthalpies by 0.07 eV per atom and volumes by 1% on average. Its competing phases and elements may have used any of our builds. Put on one zero, their energies agreed within 0.13 meV per atom in nine of ten, but about one magnetic run in fifty ended in another state."}, "notes": ["A learned potential took the relaxation's first steps, and DFT finished it. No distortion of lower symmetry was looked for, except any that an order of spins or orbitals brings, so the crystal may be unstable against one.", "The hull is built from a list of measured and predicted phases of these elements, in the same method. Most of those were relaxed by a learned potential and then loosely by DFT, which in a few left the potential's cell as it was.", "In our tests the cohesive energies of 22 transition metals missed by 0.4 eV per atom on average, and a compound carries its elements' errors in proportion.", "The states at the Fermi level are averaged over about 0.1 eV.", "The formation energy is relative to bcc Rb, bcc Na, fcc Cu and F₂ molecules.", "Our list of phases has no other structure of this formula, so none was compared.", "Without a U, r²SCAN can turn an insulating oxide or halide with moments into a metal.", "r²SCAN can give a metal moments that are too large, or that the real one lacks, and can choose the wrong order."], "caution": "Some of these results are doubtful; see the notes after them.", "values": {"formation_energy_eV_per_atom": -2.397, "energy_above_hull_meV_per_atom": 45, "cohesive_energy_eV_per_atom": 3.76, "band_gap_eV": 0.0, "states_at_fermi_level_per_eV_per_atom": 0.76, "unenhanced_sommerfeld_coefficient_mJ_per_K2_per_mol_of_atoms": 1.8, "density_g_per_cm3": 3.77, "volume_Å3_per_atom": 13.14, "magnetic_order": "ferromagnetic", "kind_of_order_is_decided_in_this_method": false, "net_moment_μB_per_formula_unit": 2.0, "dimensions_of_bonding": 3, "is_polar": false, "nearest_neighbours_Å": {"Cu–F": 1.84, "Na–F": 2.26, "Rb–F": 3.0}, "neighbours": {"Rb": "12 F at 3.00 Å [distorted RbF₁₂ icosahedron]", "Na": "6 F at 2.26 Å [NaF₆ octahedron, angles 85 to 95°]", "Cu": "4 F at 1.84 Å [CuF₄ square]", "F": "1 Cu at 1.84 Å, 2 Na at 2.26 Å and 1 Rb at 3.00 Å"}, "shortest_distances_of_other_pairs_Å": {"Rb–Na": 3.49, "Na–Cu": 3.49}, "lowest_mixture_of_other_formulas": [{"formula": "NaCuF3", "space_group": "P-1", "share_of_atoms": 0.5, "formation_energy_eV_per_atom": -2.317, "structure_is_from": "the Materials Project"}, {"formula": "Na3CuF6", "space_group": "P2_1/c", "share_of_atoms": 0.25, "formation_energy_eV_per_atom": -2.532, "structure_is_from": "the Materials Project"}, {"formula": "Rb2NaCuF6", "space_group": "Fm-3m", "share_of_atoms": 0.25, "formation_energy_eV_per_atom": -2.599, "structure_is_from": "the Materials Project"}], "energy_above_that_mixture_meV_per_atom": 45}, "structure": {"cell": {"a": 8.071}, "sites": [["Rb", "2a", 0, 0, 0], ["Na", "8c", 0.25, 0.25, 0.25], ["Cu", "6b", 0, 0.5, 0.5], ["F", "24g", 0, 0.1585, 0.3362]], "relaxed_in": "r²SCAN", "before_relaxation": {"source": "a calculated one from the Alexandria database", "space_group": "Im-3", "cell": {"a": 8.238}, "sites": [["Rb", "2a", 0, 0, 0], ["Na", "8c", 0.25, 0.25, 0.25], ["Cu", "6b", 0, 0.5, 0.5], ["F", "24g", 0, 0.1568, 0.3362]]}}, "notes_on_the_results": {"notes": ["Through its 6 F, Na shares corners with 6 Na (Na–F–Na 127°) and 6 Cu. Through its 4 F, Cu shares corners with 8 Na. That count leaves out Rb.", "The magnetic order is undecided, since the lowest states are too close to rank with confidence.", "Any gap is under 0.05 eV. Its Fermi level lies less than 0.1 eV above a gap of about 0.8 eV, with 2 electrons between them for every 20 atoms, and less than 0.1 eV below a gap of about 1.7 eV, with 1 hole between them for every 20 atoms. A functional without exact exchange, or a high symmetry, can spread out a carrier that the real crystal traps."]}, "run_times": {"relaxation_and_ground_state": ["The learned potential PET-MAD, first guess at the structure, which DFT may not use (20 atoms): 14 s on 4 vCPUs (Intel Xeon).", "r²SCAN single point, 4 runs (20 atoms): from 12 s (5×5×5 k-mesh, light settings) to 23 s (108 k-points, spin-polarised, light settings) on 4 vCPUs (Intel Xeon), summing to 73 s.", "r²SCAN single point, 7 runs (spin-polarised): from 6 s (40 atoms, 54 k-points, light settings) to 49 s (20 atoms, 432 k-points) on 16 vCPUs, summing to 2.4 min.", "r²SCAN relaxation (20 atoms, 6×6×6 k-mesh, spin-polarised, 4 steps): 14 s on 16 vCPUs (Intel Xeon).", "r²SCAN single point with band energies, 2 runs (20 atoms, 432 k-points, spin-polarised): 19 s (bands at 15 k-points) and 37 s (bands at 57 k-points) on 16 vCPUs (Intel Xeon).", "Together these used 63 vCPU-minutes."]}}